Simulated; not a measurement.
{"formula": "TaSe2", "space_group": "P6_3/mmc", "property": "lattice thermal conductivity", "of": {"temperature_K": 300}, "method": {"name": "harmonic phonons by finite displacements in r²SCAN+rVV10", "program": "Our DFT code for the forces and phonopy 4.13 for the interpolation, with our own scripts for the force constants and sums", "known_error": "In our tests of r²SCAN, 11 of 136 crystals with a measured structure had an imaginary mode, and in 7 crystals whose lowest mode was at 20i to 73i cm⁻¹, VASP's lay within 9 cm⁻¹ of it."}, "notes": ["The electrons are smeared by 0.15 eV, which weakens any anomaly that comes from the Fermi surface.", "The modes are counted in a larger cell than the crystal's primitive one, and each wave holds several of the crystal's own. So Γ, the zone's boundary and a wave that doubles the cell are here the larger cell's, and no frequency counts as the crystal's value at one of those.", "The k-points can move a metal's low modes far: in our tests a denser mesh raised one by half in one metal, and made a large imaginary one real in another.", "The spectrum is that of this magnetic state, and weak moments that the real metal lacks could hide an instability.", "Wavevectors q are in the reciprocal axes of the conventional cell.", "The values leave out spin–orbit coupling.", "The remaining notes are on the crystal's structure and ground state.", "The magnetic orders were compared without spin–orbit coupling, which is strong on Ta, and can change which is lowest.", "r²SCAN+rVV10 can give a metal moments that are too large, or that the real one lacks, and can choose the wrong order."], "caution": "Some of these results are doubtful; see the notes after them.", "values": {"conductivity_W_per_m_K": null}, "structure": {"cell": {"a": 3.47, "c": 25.371}, "sites": [["Ta", "2a", 0, 0, 0], ["Ta", "2b", 0, 0, 0.25], ["Se", "4f", "1/3", "2/3", 0.0646], ["Se", "4f", "1/3", "2/3", 0.6848]], "relaxed_in": "r²SCAN+rVV10", "starting_structure": "a calculated one from the Materials Project"}, "ground_state": {"method": "r²SCAN+rVV10", "program": "our DFT code", "energy_above_hull_meV_per_atom": 9, "magnetic_order": "antiferromagnetic"}, "notes_on_the_results": {"notes": ["No conductivity was calculated, since the Boltzmann equation needs every phonon to be real.", "The imaginary modes weren't calculated again with more k-points, although too few can make one where the bands are steep.", "There are imaginary modes at 4 of the 8 wavevectors that were calculated. The lowest calculated mode is 71i cm⁻¹ at q = (1/4, 0, 0). It has 86% of its kinetic energy on Ta and 14% on Se, and moves the atoms mostly perpendicular to c. Ta moves furthest. So in r²SCAN the crystal would distort at 0 K, but that functional can invent such a mode in a magnetic metal. In our test it gave a stable ferromagnet (hcp Co) a mode of about 250i cm⁻¹ in two codes, where PBEsol has a real one at 266 cm⁻¹.", "The remaining notes are on the crystal's structure and ground state.", "The crystal lies 9 meV per atom above another structure of this formula, a measured one (COD 2310532) in space group P6_3/mmc too but with its atoms arranged differently."]}, "run_times": {"this_property": ["Our DFT code, r²SCAN+rVV10 single point, 37 runs (48 atoms, 64 k-points, spin-polarised): 2.4 to 8.8 min each on 16 vCPUs (AMD EPYC), summing to 3.2 h.", "Our DFT code, r²SCAN+rVV10 single point, 62 runs (96 atoms, 32 k-points, spin-polarised): 3.9 to 12 min each on 32 vCPUs (AMD EPYC), summing to 7.4 h.", "phonopy, phonon spectrum and thermal properties from given force constants (24 atoms): 2 s on 4 vCPUs (AMD EPYC).", "phonopy, phonon density of states from given force constants (24 atoms): 2 s on 4 vCPUs (AMD EPYC).", "Together these used 289 vCPU-hours."]}}